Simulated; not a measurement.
{"formula": "BiAlRhO6", "space_group": "P-31c", "property": "electric field gradients and quadrupole couplings", "method": {"name": "r²SCAN", "program": "dft", "known_error": "In our tests on 74 crystals, none a known magnet or with a U, 83 quadrupole couplings lay typically 10% from the measured ones, but small ones can be far off, and in four salts with nearly degenerate d orbitals Fe's Mössbauer splittings were mostly 1.6 to 3 times too large."}, "notes": ["The gradients are for atoms at rest. Vzz is the tensor's principal value of largest size. A coupling is the size of eQVzz/h, for the isotope's tabulated quadrupole moment Q (Stone, IAEA, INDC(NDS)-0833, 2021, and for Bi arXiv:2503.19488). The gradients are calculated with harder PAW data than usual, which can change the gradients at elements other than Bi by about a tenth.", "Spin–orbit coupling is left out, which can move the gradients at and beside Bi. In our tests it moved some heavy elements' by next to nothing, and Bi's in Bi₂Se₃ by over half.", "The gradients are those of the magnetic state, whose order, uneven filling of the orbitals or slight distortion can give a site a gradient or an asymmetry that the structure's symmetry forbids. Where it makes a site's atoms differ, the largest is given. An NQR line leaves out the hyperfine field of that order, which would split it.", "The remaining notes are on the crystal's structure and ground state.", "Without a U, r²SCAN can turn an insulating oxide or halide with moments into a metal.", "The magnetic orders were compared without spin–orbit coupling, which is strong on Rh, and can change which is lowest.", "r²SCAN can give a metal moments that are too large, or that the real one lacks, and can choose the wrong order."], "caution": "Some of these results are doubtful; see the notes after them.", "values": {"sites": {"Bi": {"Vzz_1e21_V_per_m2": -8.38, "asymmetry": 0.0, "Vzz_axis": "along c", "isotope": "209Bi", "quadrupole_coupling_size_MHz": 85.5, "highest_NQR_line_MHz": 14.3}, "Al": {"Vzz_1e21_V_per_m2": 0.31, "asymmetry": 0.0, "isotope": "27Al", "quadrupole_coupling_size_MHz": 1.11, "highest_NQR_line_MHz": 0.333}, "Rh": {"Vzz_1e21_V_per_m2": 4.51, "asymmetry": 0.0}, "O": {"Vzz_1e21_V_per_m2": 9.83, "asymmetry": 0.87, "isotope": "17O", "quadrupole_coupling_size_MHz": 6.08, "highest_NQR_line_MHz": 1.64}}}, "structure": {"cell": {"a": 5.016, "c": 9.085}, "sites": [["Bi", "2b", 0, 0, 0], ["Al", "2c", "1/3", "2/3", 0.25], ["Rh", "2d", "2/3", "1/3", 0.25], ["O", "12i", 0.0102, 0.3634, 0.1346]], "relaxed_in": "r²SCAN", "starting_structure": "a calculated one from the Alexandria database"}, "ground_state": {"method": "r²SCAN", "program": "dft", "energy_above_hull_meV_per_atom": 81, "magnetic_order": "ferromagnetic"}, "notes_on_the_results": {"notes": ["By Löwdin's projections, Bi's p orbital along the axis of Vzz holds 0.55 electrons, and the two across it 0.51 each on average. These counts move charge from anions to cations, so they compare only between sites with like neighbours, and to about 0.03 electron. In our tests an imbalance of under 0.2 electron followed the gradient poorly.", "At Al, Rh and O, a coarser mesh of k-points may change the gradient by up to a quarter, or by 0.04 × 10²¹ V/m² where it is small.", "Where the asymmetry is near 1, Vzz's sign and axis say little.", "The remaining notes are on the crystal's structure and ground state.", "The Rh ions lie on a symmetry axis and, by a rough count from the net moment, may have their d level partly filled. Uniform strains that split it led to no clearly lower state, but no run started from a Jahn–Teller distortion that alternates from ion to ion. So r²SCAN could have missed a gap that needs such a distortion, or an order of the orbitals or charges."]}, "run_times": {"this_property": ["r²SCAN single point with electric field gradients, 2 runs (18 atoms, spin-polarised, 800 eV cutoff): 56 s (600 k-points) and 86 s (1,183 k-points) on 16 vCPUs (AMD EPYC).", "r²SCAN single point (18 atoms, 600 k-points, spin-polarised): 17 s on 16 vCPUs (AMD EPYC).", "Together these used 42 vCPU-minutes."]}}